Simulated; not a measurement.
{"material": "amorphous Si₈₃Sr₁₇ oxynitride with 76% N", "family": "silicate glasses and oxynitrides", "design": {"base": "Si", "second": "Sr", "second_percent": 17, "third": null, "third_percent": 0, "fourth": null, "fourth_percent": 0, "nitrogen": 76}, "nominal_atomic_percent": {"N": 43.33, "O": 13.68, "Si": 35.68, "Sr": 7.31}, "method": "The learned potential PET-MAD-S 1.6 cooled 6 melts of about 100 atoms (starting temperature 3800 to 4200 K) at 84 to 92 K/ps, with its pressure corrected to DFT's, to 45% of their starting temperature, and then to 300 K in a few ps. r²SCAN+rVV10 then relaxed each glass's atoms and volume at 0 K. Springs kept the hot anions from pairing. So fast a quench leaves more disorder than a real glass has, and the composition may really crystallise or unmix. VASP then calculated the cells in r²SCAN+rVV10 at one k-point, without spin. A cell counts as relaxed if no force is over 0.15 eV/Å. A learned potential proposes how the ions follow a strain or a field, and directions in which it slides are pinned. That can leave one cell's modulus a fifth too high. The moduli are Voigt's averages, an upper bound. Neighbours are counted within 1.32 times the cation's usual distance to its three nearest anions, and their means are over the cations. The mean bond length averages each kind of bond's median. The formation energy is from the elements' crystals and molecules, whose runs had their own cutoff and k-meshes, with no correction. The electrons' responses are plain r²SCAN's. The spectrum is of independent electrons on a finer mesh, with the empty bands raised by HSE06's shift. Tauc's line is fitted where α is 30,000 to 200,000 per cm, and no gap is given where it ends well below the cells' lowest transitions. The index is at 633 nm, from ε∞ in a finite field, with that spectrum's dispersion.", "check_against_measurements": {"summary": "Against measurements on dense films and bulk glasses of oxides and oxynitrides, this method's mean error, and its root-mean-square error in a change, were: density 1% low and 5% (45 cases); Young's modulus 18% low and 21% (29 cases); index 1% high and 3% (34 cases); dielectric constant κ 3% low and 37% (76 cases); Tauc gap 13% low and 23% (31 cases, and 1 with no value). Over amorphous materials of all sorts, they were 1% high and 2% for 50 bond lengths, and 1% high and 13% for 53 coordination numbers. No formation energy or thermal conductivity was compared.", "properties": {"density": {"bar": "met", "least_change_taken_as_resolved": "12%"}, "Young's modulus": {"bar": "missed, with an error in a change of 21% (23% among films), against a bar of 11% and 64% for predicting no change", "least_change_taken_as_resolved": "26%"}, "refractive index": {"bar": "missed, with an error in a change of 4.1% among films, against a bar of 3.5% and 19% for predicting no change", "least_change_taken_as_resolved": "7%"}, "dielectric constant κ": {"bar": "missed, with an error in a change of 37% (45% among films), against a bar of 15% and 90% for predicting no change", "least_change_taken_as_resolved": "45%"}, "Tauc gap": {"bar": "missed, with an error in a change of 23%, against a bar of 9% and 39% for predicting no change", "least_change_taken_as_resolved": "26%"}, "mean bond length": {"bar": "missed, with an error in a change of 2.7% among films, against a bar of 2% and 22% for predicting no change", "least_change_taken_as_resolved": "4%"}, "mean coordination number": {"bar": "missed, with an error in a change of 13% (15% among films), against a bar of 10% and 69% for predicting no change", "least_change_taken_as_resolved": "17%"}}}, "density_g_per_cm3": {"mean": 3.237, "standard_error": 0.037, "cells": 6}, "youngs_modulus_gpa": {"mean": 154.77, "standard_error": 9.199, "cells": 6}, "refractive_index": {"mean": 1.924, "standard_error": 0.005, "cells": 4}, "static_dielectric_constant": {"mean": 9.582, "standard_error": 0.238, "cells": 4}, "tauc_gap_ev": {"mean": 4.681, "standard_error": 0.078, "cells": 4}, "mean_coordination": {"mean": 4.473, "standard_error": 0.052, "cells": 6}, "mean_bond_length_angstrom": {"mean": 1.985, "standard_error": 0.012, "cells": 6}, "formation_energy_ev_per_atom": {"mean": -1.565, "standard_error": 0.013, "cells": 6}, "reuss_lower_bound_on_youngs_modulus_gpa": 147.696, "neighbours": {"N": {"Si": {"number": 2.673, "median_distance_angstrom": 1.733}, "Sr": {"number": 0.838, "median_distance_angstrom": 2.754}}, "O": {"Si": {"number": 1.89, "median_distance_angstrom": 1.665}, "Sr": {"number": 1.049, "median_distance_angstrom": 2.653}}, "Si": {"N": {"number": 3.248, "median_distance_angstrom": 1.733}, "O": {"number": 0.724, "median_distance_angstrom": 1.665}}, "Sr": {"N": {"number": 4.955, "median_distance_angstrom": 2.754}, "O": {"number": 1.955, "median_distance_angstrom": 2.653}}}, "spectrum": {"note": "Near and below the gap it includes the defect states that so fast a quench leaves.", "photon_energy_ev": [3.7, 4.2, 4.7, 5.2, 5.7, 6.2, 6.7, 7.2, 7.7], "epsilon_2": [0.0, 0.006, 0.038, 0.172, 0.506, 0.978, 1.63, 2.265, 2.883]}, "notes_on_the_results": {"remarks": ["HSE06's highest filled and lowest empty levels at Γ, which may be a defect's, lie 4.02, 4.23, 4.16, 4.24 eV apart in the cells. It puts the six levels on each side of the gap 0.91 eV further apart, on average, than r²SCAN does.", "Tauc's line is fitted to the cells' mean r²SCAN spectrum of independent electrons, raised by that much, where α is 30,000 to 200,000 cm⁻¹. α first reaches 10,000 cm⁻¹ at 5.00 eV and 100,000 cm⁻¹ at 6.00 eV.", "The cells' own indices are 1.933, 1.916, 1.917, 1.932, and those cells' mean density is 3.292 g/cm³."]}, "run_times": ["melt and quench on the learned potential PET-MAD-S 1.6 (with VASP's single points, to correct its pressure), 6 runs (98 to 102 atoms): 6,784 to 7,809 s each on 4 vCPUs (AMD EPYC).", "r²SCAN+rVV10 relaxation in VASP, 6 runs (98 to 102 atoms): 179 to 3,213 s each on 16 vCPUs (AMD EPYC, Intel Xeon).", "r²SCAN response to a field in VASP, 4 runs (98 to 102 atoms): 691 to 1,503 s each on 16 vCPUs (AMD EPYC, Intel Xeon).", "r²SCAN+rVV10 force constants in VASP, 4 runs (98 to 102 atoms): 398 to 763 s each on 16 vCPUs (AMD EPYC).", "r²SCAN+rVV10 elastic constants in VASP, 6 runs (98 to 102 atoms): 616 to 1,076 s each on 16 vCPUs (AMD EPYC, Intel Xeon).", "HSE06 levels in VASP, 4 runs (98 to 102 atoms): 92 to 178 s each on 16 vCPUs (AMD EPYC, Intel Xeon).", "r²SCAN optical spectrum in VASP, 4 runs (98 to 102 atoms): 525 to 681 s each on 16 vCPUs (AMD EPYC)."]}